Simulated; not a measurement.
{"formula": "Gd4GaSbS9", "space_group": "Aea2", "property": "relaxed structure and ground state", "method": {"name": "B3LYP", "program": "dft", "in_general": "The crystal is relaxed with density functional theory in a plane-wave PAW code, using B3LYP, a hybrid functional that was fitted to molecules, with a fifth of exact exchange, with spin. DFT starts from a learned potential's guess (PET-MAD or PET-OMat) where that lies near the starting structure, and from the starting structure too where the guess goes far. A few collinear magnetic orders are tried wherever a moment survives, and the relaxation keeps the starting symmetry unless such an order lowers it. All this is at 0 K, for perfectly ordered crystals, without zero-point energy, spin–orbit coupling, a Hubbard U or long-range dispersion forces. Here r²SCAN relaxes each crystal first and searches its magnetic orders. B3LYP then relaxes it again on a coarser k-mesh, and its energy is corrected to the usual mesh by the change that r²SCAN shows between the two. In HSE06, where we tested it, that leaves an error of about 2 meV per atom in an insulator, and up to 20 in a metal. Where both functionals give a crystal no moments and a gap of over 0.15 eV, and r²SCAN shows that the coarser mesh displaces its structure, that is corrected in the same way."}, "structure": {"cell": {"a": 13.764, "b": 14.338, "c": 14.571}, "sites": [["Gd", "8b", 0.096, 0.1686, 0], ["Gd", "8b", 0.1044, 0.1102, 0.4574], ["Gd", "8b", 0.1959, 0.1644, 0.7216], ["Gd", "8b", 0.1929, 0.3888, 0.494], ["Ga", "8b", 0.086, 0.3937, 0.2258], ["Sb", "8b", 0.1217, 0.4268, 0.7689], ["S", "4a", 0, 0, 0.0052], ["S", "4a", 0, 0, 0.6351], ["S", "8b", 0.0205, 0.1873, 0.8157], ["S", "8b", 0.073, 0.2562, 0.5737], ["S", "8b", 0.0853, 0.0935, 0.2636], ["S", "8b", 0.1005, 0.4123, 0.9363], ["S", "8b", 0.1842, 0.3007, 0.1336], ["S", "8b", 0.1957, 0.4802, 0.3139], ["S", "8b", 0.2459, 0.2303, 0.3913], ["S", "8b", 0.2442, 0.0582, 0.0713]], "relaxed_in": "B3LYP", "starting_structure": "a measured one from the Crystallography Open Database", "before_relaxation": {"space_group": "Aea2", "cell": {"a": 13.573, "b": 13.896, "c": 14.098}, "sites": [["Gd", "8b", 0.101, 0.172, 0], ["Gd", "8b", 0.1039, 0.1115, 0.4466], ["Gd", "8b", 0.1817, 0.1657, 0.7164], ["Gd", "8b", 0.1859, 0.3907, 0.4893], ["Ga", "8b", 0.0923, 0.3948, 0.2267], ["Sb", "8b", 0.1127, 0.4204, 0.7597], ["S", "4a", 0, 0, 0.0077], ["S", "4a", 0, 0, 0.6365], ["S", "8b", 0.0072, 0.1948, 0.8212], ["S", "8b", 0.0677, 0.253, 0.5746], ["S", "8b", 0.0815, 0.0936, 0.2481], ["S", "8b", 0.0994, 0.41, 0.9325], ["S", "8b", 0.19, 0.3021, 0.1313], ["S", "8b", 0.1973, 0.4885, 0.314], ["S", "8b", 0.2459, 0.2342, 0.3832], ["S", "8b", 0.249, 0.0572, 0.0691]]}}, "values": {"volume_Å3_per_atom": 23.96, "density_g_per_cm3": 5.12, "band_gap_eV": 3.55, "least_direct_gap_eV": 3.55, "magnetic_order": "antiferromagnetic", "net_spin_moment_μB_per_formula_unit": 0.0, "largest_atomic_spin_moment_μB": 6.98}, "measured": ["Measured at an unlisted temperature: a = 13.573 Å, b = 13.896 Å and c = 14.098 Å (Chen et al., Journal of the American Chemical Society, 2011; COD 4105841). The relaxed volume is 8.1% larger. In the measured cell, the relaxed fractional coordinates put every atom within 0.25 Å of its measured place."], "notes_on_the_results": {"notes": ["Relaxed Gd₄GaSbS₉: space group Aea2, 60 atoms in the primitive cell, 23.96 Å³ per atom, 5.12 g/cm³", "Neighbours: Gd1 has 7 S (6 at 2.76 to 2.97 and 1 at 3.62 Å) [2 more S at 3.99 to 4.07 Å]. Gd2 has 7 S (6 at 2.73 to 2.86 and 1 at 3.36 Å) [2 more S at 3.93 to 3.96 Å]. Gd3 has 8 S (7 at 2.77 to 3.24 and 1 at 3.80 Å). Gd4 has 7 S at 2.77 to 3.10 Å. Ga has 4 S (1 at 2.28, 1 at 2.33 and 2 at 2.34 Å) [GaS₄ tetrahedron, angles 104 to 114°]. Sb has 4 S at 2.44 to 2.87 Å [SbS₄, all to one side, with angles of 84, 85, 95 and 163°]. S1 has 4 Gd (2 at 2.76 and 2 at 3.10 Å, the nearest two 177° apart). S2 has 2 Ga at 2.34 Å (111° apart) and 4 Gd (2 at 3.36 and 2 at 3.80 Å). S3 has 1 Ga at 2.28 Å and 2 Gd at 2.80 and 2.89 Å. S4 has 4 Gd at 2.73 to 3.04 Å. S5 has 2 Sb at 2.44 and 2.87 Å and 2 Gd at 2.85 and 3.24 Å. S6 has 1 Sb at 2.47 Å and 4 Gd (3 at 2.85 to 2.98 and 1 at 3.62 Å). S7 has 1 Ga at 2.33 Å and 3 Gd (1 at 2.86, 1 at 2.93 and 1 at 2.97 Å). S8 has 1 Ga at 2.34 Å, 1 Sb at 2.71 Å and 2 Gd at 2.93 and 2.96 Å. S9 and S10 have 4 Gd at 2.77 to 2.83 Å. The shortest Gd–Sb distance is 3.81 Å, Ga–Ga 3.86 Å, Sb–Sb 3.95 Å and Gd–Ga 3.97 Å.", "Elemental Sb couldn't be calculated in B3LYP, so there is no formation energy.", "Magnetism: undecided, since the lowest states are too close to rank with confidence. One has a net moment of 3.5 μB per formula unit, and the results here are for another, which is antiferromagnetic, with no net moment. That doubt is from r²SCAN's search. Spins are opposed in all of the Gd1–Gd4 pairs at 4.06 Å and in all of the Gd2–Gd3 pairs at 4.12 Å. The pairs that S bridges at over 140° are Gd–S–Gd at 5.33 to 6.36 Å (146 to 177°), all opposed; and Gd–S–Gd at 5.60 Å (144°), all parallel. The moments within atomic spheres, whose radii are about 0.4 of each atom's shortest bond and so grow with it, are Gd1 ±6.98, Gd2 ±6.97, Gd3 ±6.98, Gd4 ±6.98 μB. r²SCAN searched the magnetic orders from 87 collinear starts, and its best with opposed spins was then relaxed in B3LYP, as were parallel spins. In B3LYP it lies 0.8 meV per Gd below them, which is too little to rank them. The order that can't be ranked against this one has a net moment. In r²SCAN itself, the best order with opposed spins lies 2.0 meV per Gd below parallel spins.", "r²SCAN had relaxed the crystal to 22.54 Å³ per atom.", "Band gap (B3LYP): 3.55 eV, direct, at the zone-boundary point k = (0, 0, 1). On this structure r²SCAN's gap is 2.44 eV, and direct. Here k is in the reciprocal axes of the conventional cell."]}, "run_times": {"this_calculation": ["The learned potential PET-OMat, first guess at the structure, which DFT may not use (60 atoms): 10 s on 4 vCPUs (Intel Xeon).", "r²SCAN single point, 94 runs (60 atoms, spin-polarised): from 13 s (4 k-points, light settings) to 4.5 min (32 k-points) on 16 vCPUs, summing to 57 min.", "r²SCAN single point, 2 runs (60 atoms, 2 k-points, spin-polarised): 38 to 41 s each on 4 vCPUs (AMD EPYC).", "r²SCAN relaxation (60 atoms, 8 k-points, spin-polarised, 7 steps): 1.9 min on 16 vCPUs (AMD EPYC).", "B3LYP single point, 2 runs (60 atoms, 2 k-points, spin-polarised): 56 to 87 s each on 32 vCPUs.", "PBEsol+U single point, 2 runs (60 atoms, 4 k-points, spin-polarised): 38 to 39 s each on 4 vCPUs (AMD EPYC).", "B3LYP single point, 2 runs (60 atoms, 2 k-points, spin-polarised): 7.8 to 13 min each on 32 vCPUs (AMD EPYC).", "B3LYP relaxation, 2 runs (60 atoms, 2 k-points, spin-polarised, 8 steps): 2.6 to 3.7 min each on 32 vCPUs (AMD EPYC).", "r²SCAN single point with band energies, 3 runs (60 atoms, 32 k-points, spin-polarised): from 4.2 min (bands at 31 k-points) to 6.7 min (bands at 30 k-points) on 16 vCPUs, summing to 17 min.", "B3LYP single point with band energies (60 atoms, 4 k-points, bands at 1 k-point, spin-polarised): 2.8 min on 32 vCPUs (AMD EPYC).", "Together these used 38 vCPU-hours."]}}